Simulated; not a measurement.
{"formula": "RbFe2S3", "space_group": "Cmcm", "property": "lattice thermal conductivity", "of": {"temperature_K": 600}, "method": {"name": "the phonons' Boltzmann equation with three-phonon, four-phonon and isotope scattering but none by spins, and wave-like tunnelling between branches, on forces from r²SCAN", "program": "The DFT code, phono3py 4.13 and FourPhonon 1.3, with our own scripts for the force constants", "known_error": "In our test of r²SCAN near 300 K on 7 crystals with such strongly damped phonons, it was typically a factor of 1.4 from the measured value, and mostly too low. None of those was a metal or a magnet, or held hydrogen."}, "notes": ["The conductivity is a mean over directions, for the perfect lattice as it is at 0 K, whether or not that survives to this temperature.", "The force constants were fitted to the forces in 58 randomly displaced supercells, with Born charges found by perturbation theory with PBEsol+U, on the crystal as relaxed in that, with a U of 3.5 eV on Fe.", "The strongest bonds set the cubic forces' share, which says little of a loosely held atom.", "The carriers' medians are weighted by the heat that each mode carries, and that of the free path needn't be the product of the other two. These medians follow whichever modes still carry the heat, so more scattering can raise them.", "The carriers' speed along a direction is only its part that way, and the figures that name no direction are of the mean.", "Branches are counted from the lowest at each wavevector.", "The phonons' mesh has 770 wavevectors, and a listed mode's share of the heat is that of all its equivalent wavevectors together. The modes nearest Γ also stand for the longer waves that the mesh misses, so their shares, and those of the lowest frequencies, depend on the mesh. The four-phonon rates are sampled at random, so the lifetime and share of a mode that is scattered mostly that way can be far off.", "Tunnelling between branches is in the conductivity, and is left out of the shares of the heat and of the medians.", "An element's sites are numbered in the order in which the structure lists them.", "The heat capacity and the diffusivity too are the vibrations' alone.", "Wavevectors q are in the reciprocal axes of the conventional cell.", "The remaining notes are on the crystal's structure and ground state.", "r²SCAN can choose the wrong magnetic order, or give one to a crystal that really has none."], "caution": "Some of these results are doubtful; see the notes after them.", "structure": {"cell": {"a": 9.218, "b": 11.472, "c": 5.496}, "sites": [["Rb", "4c", 0, 0.1707, 0.25], ["Fe", "8e", 0.3553, 0, 0], ["S", "4c", 0, 0.6134, 0.25], ["S", "8g", 0.2257, 0.8911, 0.25]], "relaxed_in": "r²SCAN", "starting_structure": "a measured one from the Crystallography Open Database"}, "values": {"conductivity_W_per_m_K": 0.74, "conductivity_by_axis_W_per_m_K": {"a": 0.33, "b": 0.23, "c": 1.7}, "isotopically_pure_conductivity_W_per_m_K": 0.75, "conductivity_in_100_nm_grains_W_per_m_K": 0.7, "conductivity_by_axis_within_one_100_nm_grain_W_per_m_K": {"a": 0.3, "b": 0.21, "c": 1.6}, "frequency_below_which_heat_is_carried_in_100_nm_grains_cm-1": {"50%": 82, "90%": 193}, "percent_of_heat_by_the_lowest_three_branches_in_100_nm_grains": 40, "lattice_thermal_diffusivity_mm2_per_s": 0.44, "isochoric_heat_capacity_MJ_per_m3_K": 1.67, "heat_carriers": {"median_free_path_nm": 4.0, "median_speed_km_per_s": 2.1, "median_lifetime_ps": 1.6, "percent_of_heat_capacity_that_carries_half_the_heat": 2.6}, "heat_carriers_along_the_best_direction": {"median_speed_km_per_s": 2.2, "median_lifetime_ps": 1.4, "percent_of_heat_capacity_that_carries_half_the_heat": 2.3}, "heat_carriers_along_the_worst_direction": {"median_speed_km_per_s": 1.1, "median_lifetime_ps": 4.6, "percent_of_heat_capacity_that_carries_half_the_heat": 0.24}, "frequency_below_which_heat_is_carried_cm-1": {"50%": 75, "90%": 193}, "percent_of_heat_by_frequency_cm-1": {"0 to 50": 43, "50 to 100": 17, "100 to 150": 18, "150 to 200": 15, "200 to 250": 2, "250 to 300": 1, "over 300": 5}, "percent_of_heat_by_branch": {"1": 13, "2": 13, "3": 17, "4": 2, "5": 1, "6": 0, "7 to 36": 54}, "modes_that_carry_the_most_heat": [{"branch": 3, "at": "q = (0, 1/5, 1/11)", "equivalent_wavevectors": 4, "frequency_cm-1": 28, "speed_km_per_s": 4.2, "lifetime_ps": 7.6, "percent_of_heat": 2.8}, {"branch": 3, "at": "q = (0, 0, 1/11)", "equivalent_wavevectors": 2, "frequency_cm-1": 26, "speed_km_per_s": 4.5, "lifetime_ps": 11, "percent_of_heat": 2.6}, {"branch": 3, "at": "q = (1/7, 1/5, 1/11)", "equivalent_wavevectors": 8, "frequency_cm-1": 32, "speed_km_per_s": 3.9, "lifetime_ps": 3.4, "percent_of_heat": 1.8}, {"branch": 3, "at": "q = (1/7, 0, 1/11)", "equivalent_wavevectors": 4, "frequency_cm-1": 30, "speed_km_per_s": 4.2, "lifetime_ps": 4.9, "percent_of_heat": 1.7}, {"branch": 3, "at": "q = (1/7, 0, 0)", "equivalent_wavevectors": 2, "frequency_cm-1": 16, "speed_km_per_s": 3.0, "lifetime_ps": 12, "percent_of_heat": 1.2}, {"branch": 3, "at": "q = (0, 1/5, 0)", "equivalent_wavevectors": 2, "frequency_cm-1": 14, "speed_km_per_s": 2.4, "lifetime_ps": 13, "percent_of_heat": 1.0}, {"branch": 2, "at": "q = (1/7, 0, 1/11)", "equivalent_wavevectors": 4, "frequency_cm-1": 17, "speed_km_per_s": 2.1, "lifetime_ps": 9.8, "percent_of_heat": 0.9}, {"branch": 1, "at": "q = (1/7, 1/5, 0)", "equivalent_wavevectors": 4, "frequency_cm-1": 11, "speed_km_per_s": 1.4, "lifetime_ps": 21, "percent_of_heat": 0.9}], "heat_capacity_weighted_anharmonic_linewidth_percent_of_frequency": 7.6, "that_linewidth_without_four_phonon_scattering_percent": 3.9, "cubic_forces_at_classical_thermal_displacements_percent_of_harmonic": 29, "four_phonon_percent_of_heat_carrying_phonons_scattering": 32, "tunnelling_percent_of_conductivity": 21}, "ground_state": {"method": "r²SCAN", "program": "dft", "energy_above_hull_meV_per_atom": 0, "magnetic_order": "antiferromagnetic"}, "notes_on_the_results": {"notes": ["The forces are those of the antiferromagnetic state that was calculated, at 0 K. Its spins then have less symmetry than the crystal, so the fit averages the force constants over their domains, and misses the harmonic forces by 0.4%. Heat that the spins carry is left out, and so is their scattering of phonons. That scattering would lower the lattice's part, above all where the spins are disordered. In our test at 300 K, MnF₂, MnO and MnTe, and NiO and Fe₂O₃ with a U, came out at 0.7 to 1.4 times their measured conductivities, but Cr₂O₃ at 3.4 times.", "The conductivity would be 49% higher without four-phonon scattering, and 2% lower in the relaxation-time approximation.", "Our own correction for the longest sound waves, which phono3py's mesh samples poorly, gives 5% of the conductivity.", "The grains' walls are taken to scatter every phonon. The conductivity in grains includes 0.16 W/(m K) of tunnelling, which was calculated again with the walls' scattering added to the modes' widths. The values by axis within one grain include tunnelling.", "Tunnelling isn't calculated again for the mean values without four-phonon scattering and with one isotope of each element, but is held at 0.16 W/(m K).", "By the fitted force constants, the lowest optical mode at Γ is 36 cm⁻¹, with 55% of its kinetic energy on S (49% on S2), 25% on Fe and 20% on Rb; and the lowest mode of the waves that double the cell, at q = (1/2, 1/2, 0), is 25 cm⁻¹, with 42% of its kinetic energy on Fe, 34% on S (22% on S2 and 12% on S1) and 24% on Rb. Under 40 cm⁻¹ the fit can be off by tens of cm⁻¹, and can hide a weak instability. A mode can be low because its atoms are heavy, so these shares needn't show which atom is held most loosely.", "At 600 K its phonons are strongly damped. Heat then also shifts their frequencies, which is left out, and can change the value by a third or more.", "A separate calculation of its harmonic spectrum, by frozen waves, found no imaginary mode at its own wavevectors.", "The remaining notes are on the crystal's structure and ground state.", "Without a U, the gap in r²SCAN of a compound with moments on an open d shell can be several times too narrow."]}, "run_times": {"this_property": ["Drawing of randomly displaced supercells: 2 s on 4 vCPUs (AMD EPYC).", "r²SCAN single point, 62 runs (spin-polarised): from 23 s (72 atoms, 4 k-points) to 2.2 min (120 atoms, 8 k-points) on 16 vCPUs, summing to 54 min.", "PBEsol+U single point (24 atoms, 18 k-points, spin-polarised): 25 s on 4 vCPUs (AMD EPYC).", "PBEsol+U single point (24 atoms, 64 k-points, spin-polarised): 16 s on 16 vCPUs (AMD EPYC).", "PBEsol+U relaxation (24 atoms, 18 k-points, spin-polarised, 6 steps): 13 s on 16 vCPUs (AMD EPYC).", "PBEsol+U single point with band energies, 3 runs (24 atoms, 64 k-points, spin-polarised): from 20 s (bands at 30 k-points) to 44 s (bands at 57 k-points) on 16 vCPUs (AMD EPYC), summing to 88 s.", "PBEsol+U DFPT permittivity and Born charges with their ground state (24 atoms, 48 k-points, further k-points of its own for the field's response, spin-polarised): 2.0 min on 16 vCPUs (AMD EPYC).", "phono3py and FourPhonon, phonon Boltzmann transport with three-phonon scattering and randomly sampled four-phonon processes, after a fit of force constants to given forces (12 atoms, 770 three-phonon q-points): 3.7 min on 16 vCPUs (AMD EPYC).", "Together these used 17 vCPU-hours."]}}